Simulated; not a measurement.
{"reaction": "Bi(NMe2)3 + HF → BiF(NMe2)2 + HNMe2", "what": "Exchange of NMe2 in tris(dimethylamido)bismuth with HF, in the gas", "ligands": {"NMe2": "dimethylamido"}, "about": "Each species is calculated as one uncharged molecule in vacuum, in its lowest form found, whatever its form in a real solid, liquid or vapour. Molecules are chosen to fill series, and some have never been made.", "series": ["Exchange of NMe2 in M(NMe2)3 with HF, in the gas", "Exchange of X in BiX3 with HF, in the gas", "Exchange of NMe2 in Bi(NMe2)3 with a co-reactant, in the gas"], "method": {"program": "The DFT code, in Gaussian basis sets, with all electrons and scalar relativity (X2C).", "structures": "Shapes, conformers and spins were searched with the learned potential OrbMol-v2. The lowest few of each spin were then relaxed in PBE0-D3(BJ), which also gave the harmonic vibrations. That used x2c-TZVPPall on C and H, and the energies' basis on other atoms.", "energies": "Single points on those structures, each with a search for lower electronic states, in x2c-TZVPPall (quadruple zeta from K on) with added diffuse functions, and with no counterpoise correction. Open shells are unrestricted, and so is a singlet where that lowers it. Each species has the spin that is lowest in ωB97M-V, which is the main method. ωB97M(2) is a double hybrid.", "CCSD(T)": "On restricted Hartree–Fock orbitals, in x2c-TZVPPall, plus MP2's change on going to x2c-QZVPPall with added diffuse functions. Hf to Hg instead have cc-pwCVTZ-PP and cc-pwCVQZ-PP, with core potentials. The valence is correlated, with any shells just under it, and the rest is frozen. It isn't extrapolated to a complete basis.", "thermal_terms": "An ideal gas at 1 bar, of rigid rotors with PBE0-D3(BJ)'s unscaled harmonic vibrations. The entropy of modes under about 100 cm⁻¹ is damped by Grimme's formula. Only one conformer counts, so entropies and free energies of floppy molecules are rough. All the methods share these terms, and the spin–orbit shift.", "charges_and_bond_orders": "Intrinsic charges and spin populations come from the DFT code's own form of intrinsic atomic orbitals, and bond orders are Wiberg–Mayer indices in similar orbitals.", "spin_orbit_coupling": "Its shift is that of self-consistent two-component PBE0, in a triple-zeta basis with spin–orbit core potentials on heavy atoms. A light degenerate radical has its first-order lowering instead, and a free F, Cl or Br atom has its hydride's shift plus that lowering (an atom's from the DFT code's built-in PBE atom)."}, "check_against_measurements": "This reaction counts as unchecked, as the check had too few cases like it. On 30 measured exchange enthalpies (nearly all the mean, per ligand, of replacing all of a centre's halides, methyls or hydrides with HF or water), ωB97M-V is off by a mean of 5 kJ/mol (11%), and passes the marks that were set beforehand.", "check_of_the_search": "Of 139 random reactions that were searched again, with 2.5 times the effort and other random starts, 0 of 263 species and 2 of 32 saddles came out over 4 kJ/mol lower. The largest fall in a barrier was 41 kJ/mol (13%). The reaction enthalpies moved by a mean of 0.1 kJ/mol (0.04%). That leaves out 1 whose repeat hadn't ended.", "products_less_reactants": {"enthalpy_at_298_K_kJ_per_mol": {"ωB97M-V": -70.5, "PBE0-D3(BJ)": -65.6, "r²SCAN-D4": -75.0, "ωB97M(2)": -66.3, "CCSD(T)": -55.8}, "agreement": "The 5 values agree on its sign. They span 19 kJ/mol, or 27% of ωB97M-V's.", "its_parts_kJ_per_mol": {"ωB97M-V electronic energy": -78.5, "spin–orbit shift": 2.3, "PBE0-D3(BJ) zero-point energy": 9.4, "heating to 298 K": -3.6}, "PBE0-D3(BJ)_entropy_at_298_K_J_per_mol_K": 44, "ωB97M-V_Gibbs_energy_at_1_bar_kJ_per_mol": {"298 K": -84, "500 K": -93, "700 K": -101}, "D3(BJ)_dispersion's_part_of_PBE0's_value_kJ_per_mol": 16.0}, "barrier": {"path": "One step, in the reactant's spin, in which one molecule of the co-reactant binds to the centre, and passes a hydrogen to the leaving ligand's donor atom. No other mechanism was searched, and one may be faster. Any complex of the two reactants isn't calculated here. Where a Lewis acid meets a base such as NH3 or H2O, the barrier from their complex can be higher by 100 kJ/mol or more.", "search": "It's the lowest found in 32 tries with the learned potential OrbMol-v2, refined in PBE0-D3(BJ). Only the potential's own saddle, which lies close by, was followed downhill to both sides.", "check_against_measurements": "This kind of step is unchecked, as the check had no such case. A check on 9 measured activation energies (of β-hydride elimination from alkyls of B, Al and Ga, and of the decay of SiH4, Si2H6 and GeH4) missed its marks, as only 5 gave a saddle in PBE0. With ωB97M-V added for such saddles, 9 of the same cases give one, and ωB97M-V is off by a mean of 10 kJ/mol (6.3%), and most on Si2H6, whose saddle lies under its products. Its changes between like molecules are 83% off, and too few are clear for a verdict.", "notes": ["The saddle lies below the separate reactants, which first bind to each other."], "from_the_separate_reactants_to_the_saddle_without_tunnelling": {"enthalpy_at_298_K_kJ_per_mol": {"ωB97M-V": -62.8, "PBE0-D3(BJ)": -68.1, "r²SCAN-D4": -75.6, "ωB97M(2)": -60.1, "CCSD(T)": -57.1}, "agreement": "The 5 values agree on its sign. They span 18 kJ/mol, or 29% of ωB97M-V's.", "its_parts_kJ_per_mol": {"ωB97M-V electronic energy": -61.6, "spin–orbit shift": 0.4, "PBE0-D3(BJ) zero-point energy": 3.7, "heating to 298 K": -5.2}, "PBE0-D3(BJ)_entropy_at_298_K_J_per_mol_K": -143, "ωB97M-V_Gibbs_energy_at_1_bar_kJ_per_mol": {"298 K": -20, "500 K": 10, "700 K": 40}, "D3(BJ)_dispersion's_part_of_PBE0's_value_kJ_per_mol": -8.3}, "saddle_in_PBE0-D3(BJ)": {"imaginary_wavenumber_cm⁻¹": 176, "breaking": [{"bond": "F–H", "length_Å": 1.125, "order": 0.39}, {"bond": "Bi–N", "length_Å": 2.259, "order": 0.62}], "forming": [{"bond": "N–H", "length_Å": 1.282, "order": 0.44}, {"bond": "Bi–F", "length_Å": 2.859, "order": 0.06}], "moving_hydrogen's_intrinsic_charge_e": 0.37, "centre's_intrinsic_charge_e": 1.18, "atoms_Å": "Bi 0.000 0.000 0.000; C 0.259 -2.357 -1.949; N -0.584 -1.845 -0.888; C -0.967 -2.888 0.037; H 1.127 -2.920 -1.573; H 0.640 -1.551 -2.577; H -0.322 -3.043 -2.578; H -1.534 -2.477 0.874; H -1.607 -3.618 -0.475; H -0.107 -3.445 0.443; C -1.707 0.629 -2.649; N -0.618 1.148 -1.844; C -0.789 2.556 -1.536; H -1.624 -0.453 -2.741; H -1.674 1.072 -3.651; H -2.681 0.860 -2.207; H -1.690 2.740 -0.939; H -0.870 3.141 -2.458; H 0.077 2.929 -0.985; C -3.100 -0.240 0.531; N -1.819 0.106 1.083; C -1.900 1.014 2.195; H -3.718 -0.764 1.274; H -3.670 0.644 0.205; H -2.978 -0.902 -0.328; H -0.902 1.276 2.561; H -2.416 1.954 1.944; H -2.443 0.562 3.036; F 1.626 0.526 -2.292; H 0.564 0.896 -2.271"}}, "rates": {"method": "Transition-state theory for this one path, with no tunnelling or recrossing, for a free precursor molecule in 100 Pa of the co-reactant. It's capped where the step or its reverse would outrun the collisions of hard spheres 5 Å across. Where the two bind by over about 90 kJ/mol, most of the precursor can be held as their complex, and reacts more slowly than this. It's the forward rate alone, in the high-pressure limit, so a small molecule at a reactor's pressure can be far slower, and a surface far faster. The rates aren't checked against measurements, and an error of 10 kJ/mol changes one 8-fold at 300 °C. The methods share their entropies, whose error can be tenfold too, and isn't in the spread.", "200 °C": "In every method it's at the cap that the reactants' meeting sets, 10^6.9 per s, so the energies don't limit it.", "300 °C": "In every method it's at the cap that the reactants' meeting sets, 10^6.9 per s, so the energies don't limit it.", "400 °C": "In every method it's at the cap that the reactants' meeting sets, 10^6.9 per s, so the energies don't limit it."}, "species": [{"species": "Bi(NMe2)3", "name": "tris(dimethylamido)bismuth", "formula": "C6H18BiN3", "spin": "singlet", "starts_relaxed": {"by the learned potential": 32, "by DFT, until clearly higher": 3}, "in_PBE0-D3(BJ)": {"bonds_to_the_centre": [{"ligand": "NMe2", "count": 3, "distances_Å": {"Bi–N": 2.137}, "bond_order": 0.81, "relaxed_force_constant_N_per_m": 213, "ligand's_intrinsic_charge_e": -0.36}], "angles_degrees": {"N–Bi–N": [90, 106]}, "centre's_charge_e": {"intrinsic": 1.09, "Bader": 1.47}, "dipole_moment_D": 1.17, "highest_filled_level_eV": -5.55, "orbital_gap_eV": 4.94, "zero_point_energy_kJ_per_mol": 640.7, "entropy_at_298_K_J_per_mol_K": 519, "strongest_harmonic_infrared_bands_[cm⁻¹,km/mol]": [[967, 296], [2943, 551], [2959, 198], [2999, 250], [3013, 123]], "atoms_Å": "Bi 0.000 0.000 0.000; C 0.393 -1.686 -2.510; N -0.379 -1.662 -1.290; C -0.416 -2.952 -0.644; H 1.422 -2.059 -2.374; H 0.446 -0.687 -2.947; H -0.090 -2.346 -3.242; H -0.962 -2.889 0.300; H -0.938 -3.674 -1.285; H 0.583 -3.372 -0.438; C -0.365 2.731 -1.323; N -0.608 1.331 -1.552; C -1.806 1.092 -2.314; H 0.533 2.877 -0.714; H -1.199 3.244 -0.816; H -0.197 3.255 -2.274; H -1.708 1.516 -3.322; H -2.702 1.541 -1.858; H -1.978 0.019 -2.417; C -3.000 -0.778 0.443; N -1.761 -0.473 1.108; C -1.952 0.247 2.340; H -3.606 -1.455 1.060; H -3.612 0.116 0.244; H -2.804 -1.276 -0.508; H -0.991 0.491 2.803; H -2.511 1.189 2.215; H -2.511 -0.364 3.062"}}, {"species": "HF", "name": "hydrogen fluoride", "formula": "HF", "smiles": "F", "spin": "singlet"}, {"species": "BiF(NMe2)2", "name": "bis(dimethylamido)fluorobismuth", "formula": "C4H12BiFN2", "spin": "singlet", "starts_relaxed": {"by the learned potential": 32, "by DFT, until clearly higher": 3}, "in_PBE0-D3(BJ)": {"bonds_to_the_centre": [{"ligand": "F", "count": 1, "distances_Å": {"Bi–F": 2.039}, "bond_order": 0.54, "relaxed_force_constant_N_per_m": 269, "ligand's_intrinsic_charge_e": -0.63}, {"ligand": "NMe2", "count": 1, "distances_Å": {"Bi–N": 2.117}, "bond_order": 0.84, "relaxed_force_constant_N_per_m": 215, "ligand's_intrinsic_charge_e": -0.34}, {"ligand": "NMe2", "count": 1, "distances_Å": {"Bi–N": 2.095}, "bond_order": 0.92, "relaxed_force_constant_N_per_m": 244, "ligand's_intrinsic_charge_e": -0.33}], "angles_degrees": {"F–Bi–N": [89, 102], "N–Bi–N": [91]}, "centre's_charge_e": {"intrinsic": 1.3, "Bader": 1.64}, "dipole_moment_D": 3.12, "highest_filled_level_eV": -5.99, "orbital_gap_eV": 4.97, "zero_point_energy_kJ_per_mol": 431.9, "entropy_at_298_K_J_per_mol_K": 466, "strongest_harmonic_infrared_bands_[cm⁻¹,km/mol]": [[507, 94], [968, 182], [2949, 299], [2977, 204], [3018, 178]], "atoms_Å": "Bi 0.000 0.000 0.000; F -0.630 -1.299 1.440; C 2.175 1.924 0.934; N 1.240 0.945 1.432; C 0.629 1.328 2.683; H 1.737 2.926 0.791; H 3.007 2.038 1.640; H 2.601 1.597 -0.018; H -0.081 0.565 3.004; H 1.399 1.407 3.460; H 0.113 2.301 2.641; C 2.702 -1.536 0.009; N 1.643 -1.013 -0.815; C 1.461 -1.732 -2.050; H 2.729 -1.007 0.962; H 2.574 -2.609 0.213; H 3.674 -1.405 -0.485; H 1.279 -2.805 -1.893; H 0.615 -1.331 -2.617; H 2.349 -1.639 -2.688"}}, {"species": "HNMe2", "name": "dimethylamine", "formula": "C2H7N", "smiles": "CNC", "spin": "singlet"}], "run_times": ["search over shapes, conformers and spins, with the learned potential OrbMol-v2, 4 runs (2 to 28 atoms): 10 to 264 s each on 4 vCPUs (AMD EPYC).", "PBE0-D3(BJ) relaxations and vibrations, in the DFT code (28 atoms): 449 s on 16 vCPUs (AMD EPYC).", "single points in four functionals, with PBE0's charges and bond orders, in the DFT code, 2 runs (28 to 30 atoms): 146 to 170 s each on 16 vCPUs (AMD EPYC).", "PBE0-D3(BJ) relaxations and vibrations, in the DFT code, 2 runs (2 to 10 atoms): 4 to 17 s each on 4 vCPUs (AMD EPYC).", "single points in four functionals, with PBE0's charges and bond orders, in the DFT code, 2 runs (2 to 10 atoms): 9 to 28 s each on 4 vCPUs (AMD EPYC).", "PBE0-D3(BJ) relaxations and vibrations, in the DFT code (20 atoms): 581 s on 8 vCPUs (AMD EPYC).", "single points in four functionals, with PBE0's charges and bond orders, in the DFT code (20 atoms): 282 s on 8 vCPUs (Intel Xeon).", "PBE0 single points without and with spin–orbit coupling, in the DFT code, 3 runs (20 to 30 atoms): 19 to 38 s each on 8 vCPUs (AMD EPYC).", "CCSD(T) in a triple-zeta basis, and MP2 in a quadruple-zeta one, in the DFT code, 2 runs (28 to 30 atoms): 37 to 57 s each on one H200.", "PBE0 single points without and with spin–orbit coupling, in the DFT code, 2 runs (2 to 10 atoms): 3 to 4 s each on 4 vCPUs (AMD EPYC).", "CCSD(T) in a triple-zeta basis, and MP2 in a quadruple-zeta one, in the DFT code (2 atoms): 3 s on 4 vCPUs (AMD EPYC).", "CCSD(T) in a triple-zeta basis, and MP2 in a quadruple-zeta one, in the DFT code (20 atoms): 367 s on 32 vCPUs (AMD EPYC).", "CCSD(T) in a triple-zeta basis, and MP2 in a quadruple-zeta one, in the DFT code (10 atoms): 11 s on 8 vCPUs (AMD EPYC).", "search for the saddle point, with the learned potential OrbMol-v2 (30 atoms): 973 s on 4 vCPUs (AMD EPYC).", "PBE0-D3(BJ) saddle search and vibrations, in the DFT code (30 atoms): 348 s on 16 vCPUs (Intel Xeon)."]}